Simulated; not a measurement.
{"formula": "Zr2CrZn", "space_group": "P4/mmm", "property": "magnetic ground state among collinear orders", "method": {"name": "r²SCAN", "program": "dft", "known_error": "On metals of V to Ni other than oxides and halides in our tests, it told rightly whether a magnet has a net moment or is an antiferromagnet in 82 of 96, made strong magnets' net moments 14% too large on average, and gave moments to 13 of 22 that have no magnetic order. Its competing phases and elements may have used any of our builds. Put on one zero, their energies agreed within 0.13 meV per atom in nine of ten, but about one magnetic run in fifty ended in another state."}, "notes": ["The moments are spins alone, and a site's is that within a sphere whose radius is about 0.4 of its atom's shortest bond.", "Moments that are too large can reverse the polarisation's sign, as they do in iron.", "r²SCAN puts the magnetic metals Cr, Fe and Co too low in energy beside many of their compounds, so one that has been made can seem unstable, most of all where that element is among its competing phases.", "In our tests r²SCAN made most magnetic metals' net moments too large, a few by over half. A weak moment can be several times too large, and even a large one may not be real."], "caution": "Some of these results are doubtful; see the notes after them.", "structure": {"cell": {"a": 3.265, "c": 6.906}, "sites": [["Zr", "2g", 0, 0, 0.2474], ["Cr", "1c", 0.5, 0.5, 0], ["Zn", "1d", 0.5, 0.5, 0.5]], "relaxed_in": "r²SCAN", "starting_structure": "a calculated one from the Alexandria database"}, "values": {"magnetic_order": "ferromagnetic", "kind_of_order_is_decided_in_this_method": true, "net_moment_μB_per_formula_unit": 1.72, "magnetisation_T": 0.27, "site_moments_μB": {"Zr": -0.31, "Cr": 2.59}, "spin_polarisation_at_fermi_level_percent": -46, "list_of_orders": [{"order": "parallel spins", "energy_meV_per_magnetic_atom": 0}, {"order": "spins opposed in none of the Cr–Cr pairs at 3.26 Å, none at 4.62 Å and half at 6.91 Å", "energy_meV_per_magnetic_atom": 20}, {"order": "spins opposed in none of the Cr–Cr pairs at 3.26 Å, none at 4.62 Å and all at 6.91 Å", "energy_meV_per_magnetic_atom": 44}, {"order": "spins opposed in half of the Cr–Cr pairs at 3.26 Å, half at 4.62 Å and none at 6.91 Å", "energy_meV_per_magnetic_atom": 77}, {"order": "spins opposed in all of the Cr–Cr pairs at 3.26 Å, none at 4.62 Å and none at 6.91 Å", "energy_meV_per_magnetic_atom": 180}]}, "ground_state": {"method": "r²SCAN", "program": "dft", "energy_above_hull_meV_per_atom": 106}, "notes_on_the_results": {"notes": ["By their coarse meshes of k-points, the list's energies can be several meV off.", "The polarisation is averaged over about 0.1 eV, and is negative since it favours the minority spin.", "The opposed moments on Zr are too small to count in the order's name, and over 0.5 μB they would make it ferrimagnetic.", "This is the lowest state found from ten collinear starts. The list's distances and energies, per Cr, are from rougher runs with fewer k-points, on the structure relaxed from parallel spins. With the two compared states relaxed and with the full k-points, the best other state (spins opposed in half of the pairs at 3.26 Å, half at 4.62 Å and none at 6.91 Å) lies 4.8 meV per Cr higher. The best other state turns over less often than the simplest orders do, as with two layers up and two down, or unevenly, as with one spin in four. Against parallel spins, the lowest of the simplest lies at +38 meV per Cr with the full k-points. The list leaves out further states, from +155 up.", "The best other state, which lay at +77 meV per Cr in the rougher runs, has relaxed into a structure that differs from the ground state's by a strain of up to 2.2% and shifts of up to 0.13 Å. A start with parallel spins that is relaxed from there reaches no clearly lower form."]}}